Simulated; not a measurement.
{"formula": "BaMg3TiN4", "space_group": "Cm", "property": "Seebeck coefficient against doping and temperature", "of": {"carriers": "electrons"}, "method": {"name": "Boltzmann equation at a constant relaxation time, on HSE06's bands with spin–orbit coupling, as our own script fitted them to its levels and r²SCAN's", "program": "The DFT code and BoltzTraP2 26.3.1", "known_error": "In our only tests with gaps over 1 eV in r²SCAN, on three oxides and TiCoSb, whose gaps reach 2.2 eV, it fell short of all 14 measured coefficients, typically by a third."}, "notes": ["BoltzTraP2 interpolated the bands from 457 k-points that symmetry leaves distinct, and misses further points near the edges by about 1 meV.", "Each mass is that of one parabolic band with as many electrons and the same conductivity or Seebeck coefficient.", "The values without an axis are for grains of all orientations side by side. In so low a symmetry the axes are the conductivity's principal ones, which are found anew at each doping and temperature.", "While one sign of carrier conducts, the coefficient depends on how the relaxation time changes with energy, and not on its length. The second set of values has scattering in proportion to the density of states, which in doped crystals missed measurements by more, nearly always falling short, and sometimes had the wrong sign.", "Doping only moves the Fermi level in the static crystal's bands, which is crude at 10²¹ per cm³. Phonon drag and polarons are left out, and whether the crystal can be so doped or so heated isn't calculated.", "The remaining notes are on the crystal's structure and ground state.", "The gap in r²SCAN is typically 20 to 30% too narrow, by our tests."], "caution": "Some of these results are doubtful; see the notes after them.", "values": {"net_doping_per_cm3": [1e+18, 1e+19, 1e+20, 1e+21], "seebeck_coefficient_microvolt_per_K": {"300 K": [-610, -414, -231, -88], "600 K": [-721, -523, -328, -150], "900 K": [-774, -576, -379, -190]}, "seebeck_coefficient_with_scattering_by_density_of_states_microvolt_per_K": {"300 K": [-490, -295, -132, -39], "600 K": [-629, -432, -242, -95], "900 K": [-703, -505, -310, -140]}, "seebeck_coefficient_by_axis_microvolt_per_K": {"best conducting": {"300 K": [-610, -414, -235, -102], "600 K": [-737, -539, -344, -169], "900 K": [-792, -594, -397, -206]}, "second": {"300 K": [-601, -405, -223, -79], "600 K": [-706, -508, -312, -132], "900 K": [-755, -557, -360, -171]}, "third": {"300 K": [-626, -429, -238, -74], "600 K": [-711, -513, -316, -133], "900 K": [-760, -562, -364, -175]}}, "conductivity_over_relaxation_time_1e18_per_ohm_m_s": {"300 K": [0.027, 0.27, 2.5, 21], "600 K": [0.021, 0.21, 2.1, 19], "900 K": [0.018, 0.18, 1.8, 17]}, "conductivity_over_relaxation_time_by_axis_1e18_per_ohm_m_s": {"best conducting": {"300 K": [0.034, 0.33, 3.1, 28], "600 K": [0.029, 0.29, 2.8, 27], "900 K": [0.027, 0.27, 2.7, 26]}, "second": {"300 K": [0.031, 0.31, 2.9, 22], "600 K": [0.023, 0.23, 2.2, 18], "900 K": [0.018, 0.18, 1.8, 15]}, "third": {"300 K": [0.015, 0.15, 1.5, 12], "600 K": [0.012, 0.12, 1.2, 10], "900 K": [0.01, 0.1, 0.98, 8.6]}}, "fermi_level_above_the_conduction_band_bottom_eV": {"300 K": [-0.11, -0.05, 0.02, 0.13], "600 K": [-0.29, -0.17, -0.05, 0.1], "900 K": [-0.5, -0.32, -0.14, 0.06]}, "conductivity_mass_in_electron_masses": {"300 K": [1.1, 1.1, 1.1, 1.4], "600 K": [1.3, 1.3, 1.3, 1.5], "900 K": [1.5, 1.5, 1.6, 1.7]}, "seebeck_mass_in_electron_masses": {"300 K": [2.5, 2.5, 2.7, 3.1], "600 K": [2.9, 2.9, 2.9, 3.1], "900 K": [2.9, 2.9, 2.9, 2.9]}, "highest_power_factor_over_relaxation_time_1e10_W_per_m_K2_s": {"300 K": 17, "600 K": 42, "900 K": 60}, "doping_at_that_power_factor_per_cm3": {"300 K": 4e+20, "600 K": 1e+21, "900 K": 1e+21}, "seebeck_coefficient_at_that_power_factor_microvolt_per_K": {"300 K": -133, "600 K": -153, "900 K": -190}, "gap_of_these_bands_eV": 3.31}, "structure": {"cell": {"a": 11.807, "b": 3.516, "c": 8.434, "beta": 134.28}, "sites": [["Ba", "2a", 0, 0, 0], ["Mg", "2a", 0.1848, 0, 0.5553], ["Mg", "2a", 0.3748, 0, 0.1948], ["Mg", "2a", 0.651, 0, 0.8303], ["Ti", "2a", 0.8204, 0, 0.4572], ["N", "2a", 0.2541, 0, 0.8546], ["N", "2a", 0.4044, 0, 0.6183], ["N", "2a", 0.62, 0, 0.3696], ["N", "2a", 0.7781, 0, 0.1967]], "relaxed_in": "r²SCAN", "starting_structure": "a calculated one, made by putting other elements into a structure from the Materials Project or the Crystallography Open Database and relaxing it with the learned potential PET-OMat"}, "ground_state": {"method": "r²SCAN", "program": "dft", "energy_above_hull_meV_per_atom": 0, "magnetic_order": "none"}, "notes_on_the_results": {"notes": ["The bands are r²SCAN's, corrected by a fit to HSE06's own levels at 66 k-points. Near the edges the fit misses a point that is left out of it by about 8 meV, on average.", "The bands have a gap of 3.31 eV, against a gap of 2.64 eV in r²SCAN with spin–orbit coupling.", "Within 0.3 eV of their bottom, the conduction bands have minima at a point near k = (0.91, 0, −0.05) (2 valleys), at the zone-boundary point k = (0.5, 0.5, 0) (2 valleys, 0.03 eV higher) and at the zone-boundary point k = (1, 0, 0) (one valley, 0.12 eV higher). Here k is in the reciprocal axes of the conventional cell. Valleys with a barrier of under 15 meV between them count as one.", "The highest power factor is sought among the dopings of 10¹⁷ to 10²¹ per cm³ that give the coefficient the carriers' own sign, and leave the Fermi level within 0.5 eV of the gap. At 900 K it is still rising at one of those limits."]}, "run_times": {"this_property": ["r²SCAN+SOC single point with band energies, 7 runs (9 atoms, 81 k-points): from 9 s (bands at 29 k-points) to 28 s (bands at 150 k-points) on 16 vCPUs (AMD EPYC), summing to 1.8 min.", "Gaussian-process model of a hybrid's correction to the bands, 4 runs: 3 to 5 s each on 4 vCPUs (AMD EPYC), summing to 15 s.", "HSE06+SOC single point with band energies, 3 runs (9 atoms, 60 k-points, light settings): from 66 s to 85 s (both of those: bands at 14 k-points) on 16 vCPUs, summing to 3.8 min.", "BoltzTraP2, band interpolation and Boltzmann transport (9 atoms, 16 bands, 457 irreducible k-points): 14 s on 4 vCPUs (AMD EPYC).", "BoltzTraP2, band interpolation and search for valleys (9 atoms, 16 bands, 457 irreducible k-points): 9 s on 4 vCPUs (AMD EPYC).", "Together these used 91 vCPU-minutes."]}}